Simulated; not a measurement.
{"material": "A free film of tetragonal (P4₂/nmc) HfO2 with (110) faces, 8 layers of cations thick, at its crystal's own lattice, with 2 × (O replaced by 2 F) on each face of the cell", "series": ["A free film of tetragonal (P4₂/nmc) HfO2 with (110) faces, 8 layers of cations thick, at its crystal's own lattice, with both faces ended alike. What changes is the ending.", "A free film of tetragonal (P4₂/nmc) HfO2 with (110) faces, at its crystal's own lattice, with 2 × (O replaced by 2 F) on each face of the cell. What changes is the thickness.", "A free film of HfO2 with faces that come from the fluorite cube's {100}, 8 layers of cations thick, at its crystal's own lattice, with 2 × (O replaced by 2 F) on each face of the cell. What changes is the phase and its face.", "A free film of a compound in the phase tetragonal (P4₂/nmc) with (110) faces, 8 layers of cations thick, at its crystal's own lattice, with 2 × (O replaced by 2 F) on each face of the cell. What changes is the compound."], "method": "Plane-wave PAW DFT in VASP 6.6.1, with static nuclei and a 600 eV cutoff, on a neutral periodic film of Hf16O28F8 with 14 Å of vacuum and a dipole correction. It was cut from the crystal's r²SCAN+rVV10 structure (indexed on a cell of 3.565, 3.565 and 5.157 Å at 90.0°, 90.0° and 90.0°), with a face of 5.042 × 5.157 Å at 90.0°. Energies are on a 2×2 k-mesh that is shifted off Γ. Levels are on a 2×2 one with Γ, which can miss a band's edge, and so are HSE06's energies, as differences from r²SCAN+rVV10's. One-shot HSE06 is HSE06's energy and levels on r²SCAN+rVV10's orbitals, without self-consistency. There is no vibrational energy, substrate or electrode. The learned potential PET-MAD, with an electrostatic term of ours, relaxed 570 arrangements of a face on 1 cut of the crystal, with the inside held, and then 52 whole films. It also relaxed 6 starts made from the forms that like films take at another thickness or strain, in a smaller cell or in a like compound. This film comes from such a start. With steps from PET-MAD, r²SCAN+rVV10 relaxed 9 structures, and this is the lowest that keeps the phase. The others ended -0.08, -0.08, -0.20, -0.20, -0.43, -0.54, -0.93 and -1.19 eV from it. One that only DFT keeps may have little or no barrier against leaving its phase. No larger cell was searched, and no other phase unless this film or a like one fell into it. Every atom was free, with no symmetry. The other functionals' values are single points on that structure and on its crystal's. By our own marks, a film keeps its phase if at most a twentieth of its middle layers' bonds break, as few are new, and as vectors they lie within 0.3 Å of the crystal's on average, and keep 40% of the differences between their lengths. A bond that moves by over 1.2 Å counts as broken. Though they pass these marks, we count 4 of its relaxed structures as having left the phase, since another phase seems to have grown in from a face: in a layer over 4.8 Å deep, a bond is broken for each cation, and the bonds lie over 0.3 Å from the crystal's on average.", "known_errors": ["We have no measured energy for this sort of ending.", "The crystals' ionisation energies in HSE06, one-shot or self-consistent, against 9 from photoemission on oxides and GaN: 7% off on average (our mark is 10%), and 3 are too large in size; the changes between them are 71% off (mark 50%), and 24 of 27 go the right way. This missed our marks.", "A search with twice the effort, from another seed, found a lower form, by over 0.02 J/m², in 3 of 34 films with an ending or moved ions that keep their phase. The largest gain was 0.09 J/m², or 8% of their mean surface energy.", "The records give the forms so found, but a film with no such start may have missed as much.", "In PBEsol, Quantum ESPRESSO's energies for each area differ from VASP's by 1.1% on average, in 82 of our bare films.", "On average over the 348 of our bare HfO2 films that had both, one-shot HSE06 differs from self-consistent HSE06 by 0.3% in the energy for each area, +0.05 eV (+0.6%) in the ionisation energy and +0.13 eV (+2.5%) in the gap.", "Another code, our DFT code, with its own PAW files, puts the polar, antipolar and tetragonal crystals' r²SCAN+rVV10 energies over the monoclinic's within 2.1 meV per cation of VASP's, and within 3.5%."], "doubts": ["Some of these results are doubtful; see the notes after them."], "thickness_at_the_crystal's_density_nm": 2.02, "r²SCAN+rVV10_phase": "Of the 80 bonds that its middle has as cut, it has broken 0, and it has made 0 new. As vectors they lie 0.11 Å from the crystal's, and have 92% of the differences between their lengths. The coordination there is 6.7. So it keeps its phase. It is only metastable, as another film that was found lies 1.19 eV a cell (74 meV per cation) lower in r²SCAN+rVV10, at the same lattice. Of the 80 bonds that that one's middle has as cut, it has broken 16, and it has made 0 new. As vectors they lie 0.64 Å from the crystal's, and have 138% of the differences between their lengths. The coordination there is 6.8. So it has left its phase, as it was cut. Of the compound's crystals that we calculated, each turned and strained to fit, the nearest to its middle is monoclinic (P2₁/c), with the atoms a root-mean-square 0.04 Å off, and the next is antipolar orthorhombic (Pbca), at 0.37 Å.", "energies": {"about": "The film's energy over that of its crystal and the gases, for the area of its two faces, so it's their mean. The cell takes up 8 HF and gives off 4 H2O, as free molecules at 0 K.", "surface_energy_J_per_m2": {"r²SCAN+rVV10": -1.432, "r²SCAN": -1.59, "PBEsol": -1.315, "LDA": -1.476, "one-shot HSE06": -1.426, "HSE06": -1.427}, "the_compound's_usual_phase": "monoclinic (P2₁/c)", "the_film's_energy_over_that_phase's_crystal_and_the_gases_meV_per_cation": {"r²SCAN+rVV10": -162.8, "r²SCAN": -175.1, "PBEsol": -131.9, "LDA": -184.8, "one-shot HSE06": -133.8, "HSE06": -134.7}, "its_own_crystal's_part_of_that_meV_per_cation": {"r²SCAN+rVV10": 127.8, "r²SCAN": 147.5, "PBEsol": 134.8, "LDA": 114.6, "one-shot HSE06": 155.5, "HSE06": 154.7}, "coverage": "7.69 × (O replaced by 2 F) per nm²", "energy_of_the_change_from_the_bare_film_eV": {"for": "each (O replaced by 2 F)", "r²SCAN+rVV10": -2.907, "r²SCAN": -2.789, "PBEsol": -2.519, "LDA": -2.934, "one-shot HSE06": -2.534, "HSE06": -2.532, "methods_agree_on_the_sign": "yes"}}, "r²SCAN+rVV10_stress": {"about": "The film's stress beyond its crystal's, as the mean of its two faces. It's positive where a face would shrink, and x is along the cell's first axis.", "surface_stress_N_per_m": {"xx": 0.27, "yy": -1.95, "xy": 0.01}}, "levels_eV": {"the_top's_vacuum_over_the_bottom's": {"r²SCAN+rVV10": 0.02, "r²SCAN": 0.02, "PBEsol": 0.02, "LDA": 0.02, "HSE06": 0.03}, "about_the_edges": "Against the vacuum beside each face. The film's own edges are its last filled and first empty levels, wherever in the film they lie. The crystal's edges are those of the bulk, placed by the mean potential at the middle layers' cations, so they leave out surface states and confinement.", "the_film's_own_edges": {"r²SCAN+rVV10": {"top": {"ionisation_energy": 8.01, "electron_affinity": 2.96}, "bottom": {"ionisation_energy": 7.99, "electron_affinity": 2.94}, "gap": 5.05}, "one-shot HSE06": {"top": {"ionisation_energy": 8.78, "electron_affinity": 2.48}, "bottom": {"ionisation_energy": 8.76, "electron_affinity": 2.46}, "gap": 6.3}, "HSE06": {"top": {"ionisation_energy": 8.83, "electron_affinity": 2.65}, "bottom": {"ionisation_energy": 8.81, "electron_affinity": 2.62}, "gap": 6.19}}, "the_crystal's_edges": {"r²SCAN+rVV10": {"top": {"ionisation_energy": 8.23, "electron_affinity": 3.07}, "bottom": {"ionisation_energy": 8.21, "electron_affinity": 3.04}, "gap": 5.17}, "one-shot HSE06": {"top": {"ionisation_energy": 8.95, "electron_affinity": 2.6}, "bottom": {"ionisation_energy": 8.92, "electron_affinity": 2.58}, "gap": 6.34}, "HSE06": {"top": {"ionisation_energy": 9.02, "electron_affinity": 2.78}, "bottom": {"ionisation_energy": 9.0, "electron_affinity": 2.75}, "gap": 6.24}}, "change_in_the_crystal's_ionisation_energy_from_the_bare_film_as_the_faces'_mean": {"r²SCAN+rVV10": 0.06, "one-shot HSE06": 0.05, "HSE06": 0.11, "methods_agree_on_the_sign": "too close to tell"}}, "r²SCAN+rVV10_structure": {"about": "Coordinations are Hoppe's effective ones, with their weighted bond lengths. An anion's charge is Bader's, with its hydrogens'. A face's anions are those down to 1.2 Å under its outer layer of cations.", "space_group_within_0.05_A": "P2/c", "its_cut_leaves_two_like_faces": true, "the_crystal": {"coordination": 6.8, "bond_A": 2.143, "bader_charge_e": 2.67, "anions": ["8 O on 4 cations at 2.21 Å, -1.33 e"]}, "layers_of_cations_from_the_top": {"coordination": [6.9, 6.7, 6.6, 6.8, 6.7, 6.6, 6.7, 6.9], "bond_A": [2.086, 2.127, 2.134, 2.143, 2.141, 2.136, 2.127, 2.086], "bader_charge_e": [2.76, 2.67, 2.67, 2.67, 2.67, 2.67, 2.67, 2.76]}, "spacings_between_them_A": [2.671, 2.458, 2.541, 2.515, 2.541, 2.457, 2.67], "their_changes_from_the_crystal's_percent": [5.9, -2.5, 0.8, -0.2, 0.8, -2.5, 5.9], "each_face's_anions_and_any_foreign_ones_inside": {"top": ["4 F on 2 cations at 2.10 Å, -0.73 e", "2 O on 3 cations at 2.09 Å, -1.32 e"], "bottom": ["4 F on 2 cations at 2.10 Å, -0.73 e", "2 O on 3 cations at 2.09 Å, -1.31 e"]}, "cell_A": [[5.042, 0.0, 0.0], [0.0, 5.157, 0.0], [0.0, 0.0, 34.2]], "fractional_positions": {"F": "0.2940 0.1905 0.7952; 0.7940 0.3109 0.7952; 0.2127 0.7136 0.7852; 0.7126 0.7878 0.7852; 0.7865 0.7883 0.2149; 0.2865 0.7140 0.2148; 0.2049 0.1908 0.2048; 0.7049 0.3114 0.2048", "Hf": "0.9986 0.0301 0.7610; 0.4985 0.4713 0.7610; 0.4848 0.9800 0.6829; 0.9848 0.5217 0.6829; 0.4999 0.4932 0.6110; 0.9998 0.0087 0.6110; 0.9963 0.5048 0.5367; 0.4962 0.9975 0.5367; 0.5034 0.5047 0.4632; 0.0035 0.9976 0.4632; 0.9996 0.4934 0.3889; 0.4995 0.0090 0.3889; 0.0144 0.9804 0.3171; 0.5144 0.5220 0.3171; 0.5005 0.0306 0.2390; 0.0005 0.4717 0.2390", "O": "0.1606 0.3509 0.7298; 0.6607 0.1506 0.7298; 0.1369 0.8596 0.7124; 0.6368 0.6418 0.7124; 0.2277 0.2184 0.6504; 0.7277 0.2833 0.6503; 0.7434 0.7905 0.6450; 0.2433 0.7113 0.6449; 0.2368 0.3026 0.5751; 0.7368 0.1996 0.5751; 0.7276 0.6957 0.5720; 0.2275 0.8065 0.5720; 0.7507 0.8008 0.5000; 0.2493 0.2049 0.5000; 0.2505 0.7016 0.5000; 0.7494 0.2975 0.5000; 0.7714 0.6956 0.4280; 0.2714 0.8066 0.4279; 0.2636 0.3027 0.4248; 0.7637 0.1995 0.4248; 0.7565 0.7907 0.3551; 0.2564 0.7117 0.3550; 0.2712 0.2189 0.3496; 0.7712 0.2836 0.3496; 0.8623 0.6423 0.2875; 0.3624 0.8601 0.2875; 0.3384 0.3513 0.2702; 0.8384 0.1510 0.2702"}}, "notes_on_the_results": {"doubts": ["Any faces with which it leaves its phase are passed over, so its faces needn't be those that it has at other thicknesses.", "The bare film that its change counts from is only metastable, 0.70 J/m² over one that has left the phase, in r²SCAN+rVV10.", "No barrier towards the lower film was calculated, so this one may only rest on a shoulder on the way there."]}, "run_times": ["a crystal's r²SCAN+rVV10 relaxation in VASP, with steps from PET-MAD, 6 runs (12 atoms): 264 to 519 s each on 8 vCPUs (AMD EPYC).", "a search of the faces with the learned potential PET-MAD, 5 runs (48 to 52 atoms): 169 to 490 s each on 16 vCPUs (AMD EPYC, Intel Xeon).", "a film's r²SCAN+rVV10 relaxation in VASP, with steps from PET-MAD, 28 runs (48 to 52 atoms): 342 to 2,463 s each on 16 vCPUs (AMD EPYC, Intel Xeon).", "relaxations with the learned potential PET-MAD, 6 runs (48 to 52 atoms): 38 to 181 s each on 8 vCPUs (AMD EPYC, Intel Xeon).", "a film's single points in VASP, in r²SCAN+rVV10, r²SCAN, PBEsol and the LDA, with Bader's charges by critic2, 2 runs (48 to 52 atoms): 973 to 1,358 s each on 16 vCPUs (AMD EPYC).", "a film's one-shot HSE06 single point in VASP, after one in r²SCAN+rVV10, 2 runs (48 to 52 atoms): 445 to 1,024 s each on 16 vCPUs (AMD EPYC).", "a film's HSE06 single point in VASP, after one in r²SCAN+rVV10, 2 runs (48 to 52 atoms): 2,597 to 5,015 s each on 32 vCPUs (AMD EPYC).", "a crystal's single points in VASP, in r²SCAN+rVV10, r²SCAN, PBEsol and the LDA, with Bader's charges by critic2, 2 runs (12 atoms): 212 to 288 s each on 8 vCPUs (AMD EPYC).", "a crystal's one-shot HSE06 single point in VASP, after one in r²SCAN+rVV10, 3 runs (12 atoms): 132 to 157 s each on 8 vCPUs (AMD EPYC).", "a crystal's HSE06 single point in VASP, after one in r²SCAN+rVV10 (12 atoms): 391 s on 16 vCPUs (Intel Xeon).", "a crystal's HSE06 single point in VASP, after one in r²SCAN+rVV10, 2 runs (12 atoms): 583 to 947 s each on 32 vCPUs (AMD EPYC).", "a crystal's r²SCAN+rVV10 relaxation in VASP, with steps from PET-MAD, 3 runs (12 to 24 atoms): 415 to 482 s each on 16 vCPUs (AMD EPYC).", "a crystal's single points in VASP, in r²SCAN+rVV10, r²SCAN, PBEsol and the LDA, with Bader's charges by critic2 (12 atoms): 176 s on 16 vCPUs (AMD EPYC).", "a molecule's r²SCAN+rVV10 relaxation in VASP, and its single points in the other functionals, 2 runs (2 to 3 atoms): 457 to 496 s each on 16 vCPUs (AMD EPYC)."]}